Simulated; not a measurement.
{"formula": "Pd2PtCu5", "space_group": "I4/mmm", "property": "electric field gradients and quadrupole couplings", "method": {"name": "r²SCAN", "program": "our DFT code", "known_error": "These runs use's own PAW data, which differ from the ground state's."}, "notes": ["The gradients are for atoms at rest. Vzz is the tensor's principal value of largest size. A coupling is the size of eQVzz/h, for the isotope's tabulated quadrupole moment Q (Stone, IAEA, INDC(NDS)-0833, 2021). A site's number counts its element's sites in the structure's order.", "Spin–orbit coupling is left out, which can move the gradients at and beside Pt. In our tests it moved some heavy elements' by next to nothing, and Bi's in Bi₂Se₃ by over half.", "At Pd, Cu1 and Cu2, a coarser mesh of k-points may change the gradient by up to a quarter, or by 0.04 × 10²¹ V/m² where it is small.", "We haven't compared a gradient at Pt with measurement, so the known error doesn't cover it."], "structure": {"cell": {"a": 3.823, "c": 14.113}, "sites": [["Pd", "4e", 0, 0, 0.2497], ["Pt", "2a", 0, 0, 0], ["Cu", "2b", 0, 0, 0.5], ["Cu", "8g", 0, 0.5, 0.1224]], "relaxed_in": "r²SCAN", "starting_structure": "a calculated one from the Alexandria database"}, "values": {"sites": {"Pd": {"Vzz_1e21_V_per_m2": 0.69, "asymmetry": 0.0, "isotope": "105Pd", "quadrupole_coupling_size_MHz": 11.0, "highest_NQR_line_MHz": 3.29}, "Pt": {"Vzz_1e21_V_per_m2": -0.56, "asymmetry": 0.0, "Vzz_axis": "along c"}, "Cu1": {"Vzz_1e21_V_per_m2": 2.61, "asymmetry": 0.0, "isotope": "63Cu", "quadrupole_coupling_size_MHz": 13.9, "highest_NQR_line_MHz": 6.95}, "Cu2": {"Vzz_1e21_V_per_m2": 1.52, "asymmetry": 0.25, "isotope": "63Cu", "quadrupole_coupling_size_MHz": 8.08, "highest_NQR_line_MHz": 4.08}}}, "ground_state": {"method": "r²SCAN", "program": "our DFT code", "energy_above_hull_meV_per_atom": 10, "magnetic_order": "none"}, "notes_on_the_results": {"notes": ["By Löwdin's projections in our DFT code, Pt's d orbitals hold 9.28 electrons, and dxy + dx²−y² − (dxz + dyz)/2 − dz² is −0.02, with z along the axis of Vzz. These counts move charge from anions to cations, so they compare only between sites with like neighbours, and to about 0.03 electron. A positive imbalance makes Vzz more positive, but uneven p orbitals, which aren't counted, often outweigh it.", "The gradient at Pd and Pt is what is left of large parts that cancel. In our repeats of gradients over 0.3 × 10²¹ V/m² that passed our other checks, our DFT code's and VASP's sizes differed by over a quarter at 3 of 36 sites of Pd."]}, "run_times": {"this_property": ["Our DFT code, r²SCAN single point with electric field gradients (8 atoms, 3,888 k-points): 44 s on 4 vCPUs (Intel Xeon).", "Our DFT code, r²SCAN single point with electric field gradients on a coarser k-mesh as a check (8 atoms, 1,728 k-points): 43 s on 4 vCPUs (Intel Xeon).", "Our DFT code, r²SCAN single point (8 atoms, 972 k-points): 30 s on 4 vCPUs (AMD EPYC).", "Together these used 7.8 vCPU-minutes."]}}